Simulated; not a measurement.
{"series": "Loss of an alkene from NHEt in MCl2(NHEt), in the gas", "what_changes": "the central atom, M", "about": "These values are gathered from the members' own records, and the series may have further members that aren't given here. A pair of members is compared in the methods that have both. The methods disagree on it if two put it in opposite orders, each by more than any stated margin, and it's otherwise too close to tell if one is within that margin. Signs are counted likewise. A percentage is null where the mean size is within the margin. Agreement between methods doesn't show that they're right.", "quantities": [{"quantity": "the reaction's enthalpy at 298 K, in kJ/mol", "methods_and_checks": ["Single points, in Gaussian bases, on PBE0-D3(BJ) structures, with shared vibrational and spin–orbit terms. CCSD(T) is in a triple-zeta basis, with MP2's correction to quadruple zeta. A member may never have been made. The check that follows covers only the members that are marked as within it. On 16 measured enthalpies of reductive elimination (of H2, CH4, SiH4 or a halogen, mostly from groups 13 and 14), ωB97M-V is off by a mean of 11 kJ/mol (3.7%), and passes the marks that were set beforehand."], "members": [{"member": "BCl2(NHEt)", "ωB97M-V": 74.6, "PBE0-D3(BJ)": 89.3, "r²SCAN-D4": 79.2, "ωB97M(2)": 77.5, "CCSD(T)": 72.5}, {"member": "AlCl2(NHEt)", "ωB97M-V": 63.3, "PBE0-D3(BJ)": 78.6, "r²SCAN-D4": 68.3, "ωB97M(2)": 65.8, "CCSD(T)": 60.0}, {"member": "GaCl2(NHEt)", "ωB97M-V": 66.9, "PBE0-D3(BJ)": 82.1, "r²SCAN-D4": 72.8, "ωB97M(2)": 70.0, "CCSD(T)": 65.0}, {"member": "InCl2(NHEt)", "ωB97M-V": 64.3, "PBE0-D3(BJ)": 79.5, "r²SCAN-D4": 70.4, "ωB97M(2)": 67.3, "CCSD(T)": 62.5}], "agreement": {"margin": 4.0, "all methods": {"on_each_member's_sign": {"agree": 4, "disagree": 0}, "on_each_pair's_order": {"agree": 3, "disagree": 0, "too_close_to_tell": 3}}, "PBE0-D3(BJ) against ωB97M-V": {"on_each_member's_sign": {"agree": 4, "disagree": 0}, "on_each_pair's_order": {"agree": 3, "disagree": 0, "too_close_to_tell": 3}, "mean_difference": 15.1, "mean_absolute_difference_as_percent_of_the_mean_size": 22.4, "mean_absolute_difference_in_changes_between_members_as_percent_of_their_mean_size": 4.9}, "r²SCAN-D4 against ωB97M-V": {"on_each_member's_sign": {"agree": 4, "disagree": 0}, "on_each_pair's_order": {"agree": 3, "disagree": 0, "too_close_to_tell": 3}, "mean_difference": 5.4, "mean_absolute_difference_as_percent_of_the_mean_size": 8.0, "mean_absolute_difference_in_changes_between_members_as_percent_of_their_mean_size": 14.8}, "ωB97M(2) against ωB97M-V": {"on_each_member's_sign": {"agree": 4, "disagree": 0}, "on_each_pair's_order": {"agree": 3, "disagree": 0, "too_close_to_tell": 3}, "mean_difference": 2.88, "mean_absolute_difference_as_percent_of_the_mean_size": 4.3, "mean_absolute_difference_in_changes_between_members_as_percent_of_their_mean_size": 5.2}, "CCSD(T) against ωB97M-V": {"on_each_member's_sign": {"agree": 4, "disagree": 0}, "on_each_pair's_order": {"agree": 3, "disagree": 0, "too_close_to_tell": 3}, "mean_difference": -2.27, "mean_absolute_difference_as_percent_of_the_mean_size": 3.4, "mean_absolute_difference_in_changes_between_members_as_percent_of_their_mean_size": 12.9}}}, {"quantity": "the saddle point's enthalpy over the separate reactants at 298 K, in kJ/mol", "methods_and_checks": ["Single points, in Gaussian bases, on PBE0-D3(BJ) structures, with shared vibrational and spin–orbit terms. CCSD(T) is in a triple-zeta basis, with MP2's correction to quadruple zeta. A member may never have been made. The check that follows covers only the members that are marked as within it. A check on 9 measured activation energies (of β-hydride elimination from alkyls of B, Al and Ga, and of the decay of SiH4, Si2H6 and GeH4) missed its marks, as only 5 gave a saddle in PBE0. With ωB97M-V added for such saddles, 9 of the same cases give one, and ωB97M-V is off by a mean of 10 kJ/mol (6.3%), and most on Si2H6, whose saddle lies under its products. Its changes between like molecules are 83% off, and too few are clear for a verdict."], "members": [{"member": "BCl2(NHEt)", "ωB97M-V": 343.3, "PBE0-D3(BJ)": 338.5, "r²SCAN-D4": 321.7, "ωB97M(2)": 348.7, "CCSD(T)": 348.9}, {"member": "AlCl2(NHEt)", "ωB97M-V": 321.6, "PBE0-D3(BJ)": 307.9, "r²SCAN-D4": 300.8, "ωB97M(2)": 323.3, "CCSD(T)": 320.5}, {"member": "GaCl2(NHEt)", "ωB97M-V": 317.6, "PBE0-D3(BJ)": 289.6, "r²SCAN-D4": 274.0, "ωB97M(2)": 315.2, "CCSD(T)": 306.1}, {"member": "InCl2(NHEt)", "note": "PBE0-D3(BJ) gave no saddle here that could be followed down to both sides, so for this barrier the structures and vibrations of the saddle and the reactants are ωB97M-V's.", "ωB97M-V": 281.0, "PBE0-D3(BJ)": 253.7, "r²SCAN-D4": 238.8, "ωB97M(2)": 277.9, "CCSD(T)": 268.3}], "agreement": {"margin": 4.0, "all methods": {"on_each_member's_sign": {"agree": 4, "disagree": 0}, "on_each_pair's_order": {"agree": 5, "disagree": 0, "too_close_to_tell": 1}}, "PBE0-D3(BJ) against ωB97M-V": {"on_each_member's_sign": {"agree": 4, "disagree": 0}, "on_each_pair's_order": {"agree": 5, "disagree": 0, "too_close_to_tell": 1}, "mean_difference": -18.5, "mean_absolute_difference_as_percent_of_the_mean_size": 5.8, "mean_absolute_difference_in_changes_between_members_as_percent_of_their_mean_size": 43.6}, "r²SCAN-D4 against ωB97M-V": {"on_each_member's_sign": {"agree": 4, "disagree": 0}, "on_each_pair's_order": {"agree": 5, "disagree": 0, "too_close_to_tell": 1}, "mean_difference": -32.1, "mean_absolute_difference_as_percent_of_the_mean_size": 10.1, "mean_absolute_difference_in_changes_between_members_as_percent_of_their_mean_size": 46.6}, "ωB97M(2) against ωB97M-V": {"on_each_member's_sign": {"agree": 4, "disagree": 0}, "on_each_pair's_order": {"agree": 5, "disagree": 0, "too_close_to_tell": 1}, "mean_difference": 0.4, "mean_absolute_difference_as_percent_of_the_mean_size": 1.0, "mean_absolute_difference_in_changes_between_members_as_percent_of_their_mean_size": 15.5}, "CCSD(T) against ωB97M-V": {"on_each_member's_sign": {"agree": 4, "disagree": 0}, "on_each_pair's_order": {"agree": 5, "disagree": 0, "too_close_to_tell": 1}, "mean_difference": -4.93, "mean_absolute_difference_as_percent_of_the_mean_size": 2.4, "mean_absolute_difference_in_changes_between_members_as_percent_of_their_mean_size": 34.2}}}]}